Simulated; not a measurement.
{"formula": "ZrCoBi", "space_group": "F-43m", "property": "orbital make-up of the electronic states", "method": {"name": "r²SCAN, with Löwdin's projections of the states", "program": "our DFT code", "known_error": "In our tests on 61 crystals, our DFT code and VASP agreed within 0.05 eV on a centre and 1 point on a share nine times in ten, but another choice of orbitals often changes a share by 10 to 60% of itself, and typically moves a centre by 0.1 eV, or by 0.3 for an early metal's d and 0.7 for a metal's p."}, "notes": ["Our DFT code projects the states on free atoms' orbitals, made orthogonal by Löwdin's method, and our own script averages over energy, so counts and shares are approximate.", "A shell's centre is the mean energy of the middle 80% of its filled states, over all its element's atoms, and its marks are the means around their 10% and 90% points. Its count includes its share of the bonds, so a formally empty shell has one too.", "Energies are from the valence-band top, and states are counted down to −12 eV, or −17 for Zr 4d, Bi 6s and Bi 6p. A shell may have gaps between its marks, so its centre is a mean and needn't be a level. Weight in a distant band can pull a mark far out, and the centre too.", "The shares of the highest filled and the lowest empty state are means over any states that are degenerate with them. Those within 0.3 eV can differ, since a flatter band nearby can outweigh that state.", "The rest of the states lies in shells that aren't named, such as most elements' outer s, or in no orbital, as between the atoms. Most metals' empty p shells aren't projected on, so their neighbours' counts and shares take in part of that weight.", "These states are calculated without spin–orbit coupling, which would split Bi 6p."], "caution": "The crystal's structure or ground state is in some doubt; see the notes after the results.", "structure": {"cell": {"a": 6.184}, "sites": [["Zr", "4a", 0, 0, 0], ["Co", "4c", 0.25, 0.25, 0.25], ["Bi", "4b", 0.5, 0.5, 0.5]], "relaxed_in": "r²SCAN", "starting_structure": "a calculated one from the Materials Project"}, "values": {"filled_shells": {"Zr 4d": {"electrons_per_atom": 3.1, "centre_eV": -1.76, "lower_mark_eV": -5.4, "upper_mark_eV": -0.3}, "Co 3d": {"electrons_per_atom": 8.1, "centre_eV": -1.03, "lower_mark_eV": -2.5, "upper_mark_eV": -0.4}, "Bi 6s": {"electrons_per_atom": 1.6, "centre_eV": -11.29, "lower_mark_eV": -11.8, "upper_mark_eV": -9.5}, "Bi 6p": {"electrons_per_atom": 3.6, "centre_eV": -3.18, "lower_mark_eV": -4.8, "upper_mark_eV": -0.9}}, "shares_within_0.3_eV_of_the_valence_band_top_percent": {"Co 3d": 54, "Zr 4d": 31, "Bi 6p": 10, "the rest": 6}, "shares_within_0.3_eV_of_the_conduction_band_bottom_percent": {"Co 3d": 51, "Zr 4d": 35, "Bi 6p": 11, "Bi 6s": 1, "the rest": 3}, "shares_of_the_highest_filled_state_percent": {"Co 3d": 70, "Zr 4d": 15, "Bi 6p": 8, "the rest": 6}, "shares_of_the_lowest_empty_state_percent": {"Co 3d": 59, "Zr 4d": 30, "Bi 6p": 10, "the rest": 2}}, "ground_state": {"method": "r²SCAN", "program": "our DFT code", "energy_above_hull_meV_per_atom": 0, "magnetic_order": "none"}, "notes_on_the_results": {"notes": ["The remaining notes are on the crystal's structure and ground state.", "Spin–orbit coupling narrows the gap in r²SCAN little, if at all. In our tests on such compounds of Pb, Bi or Po, that gap was typically 20 to 30% narrower than HSE06's, which may itself be too wide."]}, "run_times": {"this_property": ["Our DFT code, r²SCAN single point with density of states (3 atoms, 7×7×7 k-mesh, 16×16×16 k-mesh for the density of states): 12 s on 4 vCPUs (Intel Xeon)."]}}